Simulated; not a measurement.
{"material": "Pm-3m YPd₃(110) on I4₁md NbP(101)", "family": "joints between two conductors", "design": {"substrate": "NbP", "film": "YPd3", "fit": 1}, "method": "One abrupt interface between two stoichiometric slabs in vacuum, at 0 K, with the film strained to the substrate. Indices are on the axes of each space group's standard setting. Each crystal was relaxed beforehand in r²SCAN+rVV10 in VASP. The learned potential PET-MAD ranked its faces and endings, and with D3 chose the arrangement, and but for magnetic metals and some other magnets set the film's thinning and inner displacements and each slab's far face, which DFT holds as they are. r²SCAN+rVV10 in our DFT code (PAW, 480 eV, dipole correction) relaxed up to 6 Å on each side of the interface, and the same atoms of each slab alone, for up to three pairs of endings. The values are those of the pair with the highest work of separation less the cost of its two cuts, which is the potential's less what the bare slabs gain in DFT.", "check_against_measurements": {"summary": "The works were compared with published values for 30 pairs. The 6 pairs of solid elements, whose values rest on estimated surface energies, were 0.27 J/m² off (root mean square), but the 24 of a metal on a carbide, nitride or boride, mostly measured as liquid drops and then raised by 28% (the median by which the solid metals' calculated surface energies exceed their liquids' measured surface tensions), were 1.3 J/m² too high on average, and their differences hardly beat predicting none (1.15 against 1.26 J/m²). The work functions of 41 faces, nearly all of elements, were 0.31 eV off, and 0.11 eV too low on average. Works between other compounds, and the distance, are unchecked. About a fifth of the library was added after this comparison: most of its magnets, ordered alloys and semimetals, every crystal of over 24 atoms, and those with Pr, Nd or a noble gas.", "properties": {"work of separation": {"bar": "missed, with an error in a change of 1.18 J/m², against a bar of 0.45 and 1.44 for predicting no change", "least_change_taken_as_resolved": "1.45 J/m²"}, "contact potential": {"bar": "missed, with an error in a change of 0.41 eV, against a bar of 0.30 and 0.82 for predicting no change", "least_change_taken_as_resolved": "0.45 eV"}}}, "warnings": ["Nothing tests how far the two crystals would react in time, or whether this interface could be grown. Other faces, endings or oxygen contents can give very different values."], "substrate": {"formula": "NbP", "space_group": "I4_1md", "lattice_lengths_A": [3.334, 3.334, 11.399], "face": "(101)", "cells_in_the_ending": 1, "outer_planes_before_relaxing": "P, Nb at 0.5 Å, Nb at 1.3 Å, P at 2.4 Å", "on_the_relaxed_bare_face": "each element's outermost atom lies at a depth of 0.0 Å for P and 0.5 Å for Nb", "bare_work_function_eV": 4.5}, "film": {"formula": "YPd3", "space_group": "Pm-3m", "lattice_lengths_A": [4.083, 4.083, 4.083], "face": "(110)", "cells_in_the_ending": 1, "outer_planes_before_relaxing": "Pd₂, YPd at 1.4 Å, Pd₂ at 2.9 Å", "on_the_relaxed_bare_face": "each element's outermost atom lies at a depth of 0.0 Å for Pd and 1.2 Å for Y", "note": "The lattice lengths are the unstrained crystal's, and the bare levels the strained film's.", "bare_work_function_eV": 4.48}, "fit": "5 cells of YPd₃(110) on 6 of NbP(101), with [1-1-2] along [010], in 118.8 Å² and 176 atoms; the film is strained by +0.8% and +0.0% in the plane and −0.1% along its normal", "values": {"work_of_separation_J_per_m2": 3.22, "shortest_distance_across_A": 2.2, "contact_potential_eV": -0.02}, "standard_errors": {"work_of_separation_J_per_m2": 0.07, "contact_potential_eV": 0.5, "shortest_distance_across_A": 0.01}, "definitions": {"work_of_separation_J_per_m2": "The energy to part the interface into two relaxed slabs, with the film still strained.", "shortest_distance_across_A": "The shortest distance between an atom of the substrate and one of the film.", "contact_potential_eV": "The film's work function less the substrate's, on the bare faces that join.", "standard_errors": "Rough allowances for tied endings, a field in a slab, charge in r²SCAN's bands or a semimetal's gap on the k-mesh. They aren't statistical, and leave out the method's own error."}, "search": ["the learned potential PET-MAD, with D3's dispersion, relaxed 64 placings of 6 pairs of endings, and has a work of separation of 3.36 J/m² for this one", "NbP ends, before relaxing and in one cell of its face, in P, Nb at 0.5 Å, Nb at 1.3 Å, P at 2.4 Å", "YPd₃ ends, before relaxing and in one cell of its face, in Pd₂, YPd at 1.4 Å, Pd₂ at 2.9 Å"], "other_endings": ["in the same DFT with NbP ending in P, P at 0.8 Å, Nb at 1.3 Å, Nb at 2.1 Å, which ranks 0.04 J/m² behind: contact potential −1.02 eV and work of separation 3.36 J/m², with a bare work function of 5.50 eV for NbP and Pd–P nearest across (its joined cell's furthest atom, of Pd, moved 1.29 Å; less sure, for a rearranged joined cell)", "in the same DFT with YPd₃ ending in Pd, YPd at 1.4 Å, Pd₂ at 2.9 Å (the cut goes through a plane of Pd₂, and leaves it partly filled, with Pd), which ranks 0.23 J/m² behind: contact potential −0.57 eV and work of separation 3.08 J/m², with a bare work function of 3.92 eV for YPd₃ and Pd–P nearest across (its joined cell's furthest atom, of Pd, moved 2.34 Å; less sure, for a rearranged joined cell)", "another pair of endings ties with the first, in this ranking or in the potential's alone, so its values could have come first"], "bonding": "shortest distance across 2.20 Å (Pd–P, the film's atom first); contacts within 1.17 times their covalent radii and 0.7 Å of both atoms' shortest: Pd–P 7.6 per nm² at 2.20–2.71 Å, Pd–Nb 13.5 per nm² at 2.48–3.12 Å", "structure": {"cell_A": [[-10.003, 0.0, 0.0], [-3.334, -11.876, 0.0], [0.0, 0.0, 38.4]], "symbols": "P Nb Nb P P Nb Nb P P Nb Nb P P Nb Nb P P Nb Nb P P Nb Nb P P Nb Nb P P Nb Nb P P Nb Nb P P Nb Nb P P Nb Nb P P Nb Nb P P Nb Nb P P Nb Nb P P Nb Nb P P Nb Nb P P Nb Nb P P Nb Nb P P Nb Nb P P Nb Nb P P Nb Nb P P Nb Nb P P Nb Nb P P Nb Nb P Y Pd Pd Pd Y Pd Pd Pd Y Pd Pd Pd Y Pd Pd Pd Y Pd Pd Pd Y Pd Pd Pd Y Pd Pd Pd Y Pd Pd Pd Y Pd Pd Pd Y Pd Pd Pd Y Pd Pd Pd Y Pd Pd Pd Y Pd Pd Pd Y Pd Pd Pd Y Pd Pd Pd Y Pd Pd Pd Y Pd Pd Pd Y Pd Pd Pd Y Pd Pd Pd Y Pd Pd Pd", "substrate_atoms": 96, "positions_from_the_learned_potential_A": [[-6.68, -4.17, 7.51], [-8.33, -0.31, 8.71], [-8.34, -3.64, 9.36], [-6.67, -1.77, 9.86], [-6.67, -4.96, 10.75], [-8.33, -1.34, 11.78], [-8.33, -4.53, 12.59], [-6.67, -2.7, 13.11], [-6.67, -5.91, 13.91], [-8.33, -2.28, 14.98], [-8.33, -5.49, 15.8], [-6.67, -3.64, 16.34], [-8.32, -0.93, 17.11], [-8.35, -3.19, 18.18], [-6.66, -0.52, 19.03], [-6.65, -4.64, 19.27], [-3.35, -4.17, 7.51], [-5.0, -0.31, 8.71], [-5.0, -3.64, 9.36], [-3.33, -1.77, 9.86], [-3.34, -4.96, 10.75], [-5.0, -1.34, 11.78], [-5.0, -4.53, 12.59], [-3.33, -2.7, 13.11], [-3.33, -5.91, 13.91], [-5.01, -2.27, 14.99], [-5.0, -5.47, 15.8], [-3.34, -3.64, 16.29], [-5.01, -0.88, 17.15], [-4.97, -3.15, 18.17], [-3.24, -0.46, 18.88], [-3.29, -4.54, 19.39], [-8.35, -10.11, 7.51], [-10.0, -6.24, 8.71], [-10.0, -9.58, 9.36], [-8.33, -7.71, 9.86], [-8.34, -10.9, 10.75], [-10.0, -7.28, 11.78], [-10.0, -10.47, 12.59], [-8.34, -8.64, 13.11], [-8.34, -11.85, 13.91], [-9.99, -8.22, 14.97], [-9.99, -11.42, 15.79], [-8.34, -9.57, 16.35], [-10.02, -6.86, 17.08], [-10.0, -9.13, 18.17], [-8.37, -6.45, 18.85], [-8.36, -10.5, 19.54], [-10.01, -4.17, 7.51], [-1.66, -0.31, 8.71], [-1.67, -3.64, 9.36], [-10.0, -1.77, 9.86], [-10.0, -4.96, 10.75], [-1.67, -1.34, 11.78], [-1.67, -4.53, 12.59], [-10.0, -2.7, 13.11], [-10.0, -5.91, 13.91], [-1.67, -2.29, 14.95], [-1.66, -5.47, 15.78], [-9.99, -3.65, 16.3], [-1.7, -0.94, 17.02], [-1.66, -3.2, 18.09], [-10.13, -0.53, 18.83], [-10.04, -4.6, 19.46], [-5.01, -10.11, 7.51], [-6.67, -6.24, 8.71], [-6.67, -9.58, 9.36], [-5.0, -7.71, 9.86], [-5.0, -10.9, 10.75], [-6.67, -7.28, 11.78], [-6.67, -10.47, 12.59], [-5.0, -8.64, 13.11], [-5.0, -11.85, 13.91], [-6.67, -8.22, 14.97], [-6.68, -11.41, 15.79], [-5.02, -9.58, 16.3], [-6.65, -6.88, 17.1], [-6.66, -9.13, 18.19], [-4.98, -6.4, 18.91], [-4.88, -10.48, 19.41], [-11.68, -10.11, 7.51], [-3.33, -6.24, 8.71], [-3.33, -9.58, 9.36], [-11.67, -7.71, 9.86], [-11.67, -10.9, 10.75], [-3.33, -7.28, 11.78], [-3.33, -10.47, 12.59], [-11.67, -8.64, 13.11], [-11.67, -11.85, 13.91], [-3.34, -8.21, 14.98], [-3.33, -11.42, 15.78], [-11.65, -9.58, 16.28], [-3.31, -6.82, 17.11], [-3.34, -9.1, 18.07], [-11.62, -6.49, 18.95], [-11.76, -10.63, 19.13], [-1.95, -0.8, 30.89], [-3.61, -3.18, 30.84], [-1.1, -3.17, 29.59], [-2.79, -5.57, 29.58], [-3.62, -3.18, 28.07], [-1.95, -0.81, 28.12], [-2.78, -5.56, 26.65], [-1.11, -3.18, 26.65], [-1.93, -0.81, 25.19], [-3.61, -3.19, 25.16], [-1.17, -3.17, 23.69], [-2.81, -5.52, 23.8], [-3.6, -3.21, 22.06], [-1.96, -0.81, 22.21], [-3.13, -6.03, 21.15], [-0.84, -2.79, 20.77], [-5.28, -5.55, 30.89], [-6.95, -7.93, 30.84], [-4.44, -7.92, 29.59], [-6.12, -10.32, 29.58], [-6.95, -7.93, 28.07], [-5.28, -5.56, 28.12], [-6.12, -10.31, 26.65], [-4.45, -7.93, 26.65], [-5.29, -5.58, 25.21], [-6.93, -7.94, 25.17], [-4.42, -7.95, 23.61], [-6.04, -10.28, 23.79], [-6.94, -7.87, 22.24], [-5.38, -5.49, 22.4], [-6.41, -10.42, 21.06], [-4.45, -8.32, 20.7], [-8.61, -10.3, 30.89], [-6.95, -0.81, 30.84], [-4.44, -0.79, 29.59], [-6.12, -3.19, 29.58], [-6.95, -0.8, 28.07], [-8.61, -10.31, 28.12], [-6.12, -3.18, 26.65], [-4.45, -0.8, 26.65], [-8.58, -10.28, 25.26], [-6.94, -0.81, 25.33], [-4.35, -0.83, 23.82], [-6.08, -3.2, 23.78], [-6.85, -0.77, 22.68], [-8.59, -10.22, 22.52], [-6.38, -2.89, 20.81], [-4.63, -0.79, 21.05], [-8.61, -3.18, 30.89], [-10.28, -5.56, 30.84], [-7.77, -5.54, 29.59], [-9.46, -7.94, 29.58], [-10.28, -5.56, 28.07], [-8.61, -3.18, 28.12], [-9.45, -7.93, 26.65], [-7.78, -5.55, 26.65], [-8.63, -3.2, 25.23], [-10.33, -5.55, 25.18], [-7.86, -5.6, 23.87], [-9.47, -7.89, 23.74], [-10.41, -5.57, 22.23], [-8.64, -3.2, 22.47], [-9.5, -7.97, 20.8], [-7.74, -5.38, 21.2], [-11.95, -7.93, 30.89], [-3.61, -10.31, 30.84], [-11.11, -10.29, 29.59], [-9.46, -0.82, 29.58], [-3.62, -10.31, 28.07], [-11.95, -7.93, 28.12], [-9.45, -0.81, 26.65], [-11.11, -10.3, 26.65], [-11.98, -7.91, 25.17], [-3.62, -10.29, 25.18], [-11.13, -10.29, 23.88], [-9.47, -0.83, 23.78], [-3.52, -10.49, 22.23], [-11.91, -8.09, 22.25], [-8.83, -1.03, 20.93], [-10.8, -10.33, 21.11]], "relaxed_positions_A": [[-6.68, -4.17, 7.51], [-8.33, -0.31, 8.71], [-8.34, -3.64, 9.36], [-6.67, -1.77, 9.86], [-6.67, -4.96, 10.75], [-8.33, -1.34, 11.78], [-8.33, -4.53, 12.59], [-6.67, -2.7, 13.11], [-6.67, -5.91, 13.91], [-8.33, -2.27, 14.98], [-8.33, -5.48, 15.79], [-6.66, -3.64, 16.32], [-8.32, -0.93, 17.14], [-8.34, -3.21, 18.16], [-6.65, -0.52, 19.04], [-6.66, -4.64, 19.29], [-3.35, -4.17, 7.51], [-5.0, -0.31, 8.71], [-5.0, -3.64, 9.36], [-3.33, -1.77, 9.86], [-3.34, -4.96, 10.75], [-5.0, -1.34, 11.78], [-5.0, -4.53, 12.59], [-3.33, -2.7, 13.11], [-3.33, -5.91, 13.91], [-5.01, -2.26, 14.99], [-5.0, -5.48, 15.8], [-3.34, -3.64, 16.29], [-5.0, -0.89, 17.17], [-4.98, -3.19, 18.17], [-3.27, -0.43, 18.91], [-3.28, -4.52, 19.4], [-8.35, -10.11, 7.51], [-10.0, -6.24, 8.71], [-10.0, -9.58, 9.36], [-8.33, -7.71, 9.86], [-8.34, -10.9, 10.75], [-10.0, -7.28, 11.78], [-10.0, -10.47, 12.59], [-8.34, -8.64, 13.11], [-8.34, -11.85, 13.91], [-9.99, -8.21, 14.98], [-10.0, -11.42, 15.79], [-8.34, -9.57, 16.34], [-10.02, -6.85, 17.11], [-10.0, -9.13, 18.19], [-8.37, -6.42, 18.92], [-8.35, -10.5, 19.53], [-10.01, -4.17, 7.51], [-1.66, -0.31, 8.71], [-1.67, -3.64, 9.36], [-10.0, -1.77, 9.86], [-10.0, -4.96, 10.75], [-1.67, -1.34, 11.78], [-1.67, -4.53, 12.59], [-10.0, -2.7, 13.11], [-10.0, -5.91, 13.91], [-1.67, -2.27, 14.96], [-1.66, -5.47, 15.78], [-9.99, -3.65, 16.28], [-1.7, -0.93, 17.06], [-1.64, -3.21, 18.09], [-10.11, -0.52, 18.87], [-10.02, -4.57, 19.43], [-5.01, -10.11, 7.51], [-6.67, -6.24, 8.71], [-6.67, -9.58, 9.36], [-5.0, -7.71, 9.86], [-5.0, -10.9, 10.75], [-6.67, -7.28, 11.78], [-6.67, -10.47, 12.59], [-5.0, -8.64, 13.11], [-5.0, -11.85, 13.91], [-6.67, -8.2, 14.99], [-6.68, -11.4, 15.78], [-5.01, -9.58, 16.31], [-6.65, -6.87, 17.15], [-6.67, -9.16, 18.2], [-4.96, -6.37, 18.96], [-4.91, -10.47, 19.41], [-11.68, -10.11, 7.51], [-3.33, -6.24, 8.71], [-3.33, -9.58, 9.36], [-11.67, -7.71, 9.86], [-11.67, -10.9, 10.75], [-3.33, -7.28, 11.78], [-3.33, -10.47, 12.59], [-11.67, -8.64, 13.11], [-11.67, -11.85, 13.91], [-3.34, -8.2, 14.99], [-3.33, -11.42, 15.78], [-11.65, -9.57, 16.28], [-3.31, -6.82, 17.15], [-3.33, -9.13, 18.11], [-11.61, -6.44, 19.0], [-11.71, -10.67, 19.11], [-1.99, -0.81, 30.94], [-3.66, -3.19, 30.88], [-1.15, -3.18, 29.63], [-2.83, -5.58, 29.63], [-3.66, -3.19, 28.11], [-1.99, -0.82, 28.17], [-2.82, -5.57, 26.69], [-1.15, -3.19, 26.7], [-1.98, -0.83, 25.26], [-3.65, -3.2, 25.2], [-1.22, -3.2, 23.74], [-2.84, -5.54, 23.83], [-3.67, -3.23, 22.16], [-1.98, -0.87, 22.26], [-3.16, -6.02, 21.16], [-0.87, -2.86, 20.8], [-5.32, -5.56, 30.94], [-6.99, -7.94, 30.88], [-4.48, -7.93, 29.63], [-6.17, -10.33, 29.63], [-6.99, -7.94, 28.11], [-5.32, -5.57, 28.17], [-6.16, -10.32, 26.69], [-4.49, -7.94, 26.7], [-5.33, -5.58, 25.28], [-6.97, -7.95, 25.21], [-4.47, -7.95, 23.67], [-6.12, -10.29, 23.83], [-6.99, -7.91, 22.3], [-5.41, -5.55, 22.45], [-6.41, -10.48, 21.11], [-4.46, -8.33, 20.72], [-8.66, -10.31, 30.94], [-6.99, -0.82, 30.88], [-4.48, -0.8, 29.63], [-6.17, -3.21, 29.63], [-6.99, -0.82, 28.11], [-8.66, -10.32, 28.17], [-6.16, -3.19, 26.69], [-4.49, -0.82, 26.7], [-8.64, -10.3, 25.29], [-6.98, -0.83, 25.36], [-4.4, -0.83, 23.84], [-6.13, -3.22, 23.8], [-6.9, -0.77, 22.7], [-8.67, -10.25, 22.45], [-6.46, -2.85, 20.76], [-4.65, -0.83, 21.07], [-8.66, -3.19, 30.94], [-10.33, -5.57, 30.88], [-7.82, -5.56, 29.63], [-9.5, -7.96, 29.63], [-10.33, -5.57, 28.11], [-8.66, -3.19, 28.17], [-9.49, -7.94, 26.69], [-7.82, -5.57, 26.7], [-8.67, -3.21, 25.29], [-10.36, -5.56, 25.23], [-7.9, -5.61, 23.89], [-9.51, -7.92, 23.76], [-10.42, -5.57, 22.31], [-8.68, -3.18, 22.51], [-9.57, -7.96, 20.82], [-7.74, -5.33, 21.23], [-11.99, -7.94, 30.94], [-3.66, -10.32, 30.88], [-11.15, -10.31, 29.63], [-9.5, -0.83, 29.63], [-3.66, -10.32, 28.11], [-11.99, -7.94, 28.17], [-9.49, -0.82, 26.69], [-11.16, -10.32, 26.7], [-12.0, -7.93, 25.24], [-3.67, -10.31, 25.24], [-11.18, -10.31, 23.91], [-9.51, -0.84, 23.84], [-3.63, -10.47, 22.36], [-11.98, -8.05, 22.32], [-8.96, -0.98, 21.02], [-11.0, -10.29, 21.16]], "largest_force_eV_per_A": 0.066}, "run_times": ["structure search with the learned potential PET-MAD and D3 (176 atoms): 631 s on 16 vCPUs (AMD EPYC).", "r²SCAN+rVV10 relaxation of a slab in our DFT code, 7 runs (80 to 176 atoms): 54 to 556 s each on 16 vCPUs (AMD EPYC, Intel Xeon).", "r²SCAN+rVV10 single point of a slab in our DFT code, 3 runs (176 atoms): 277 to 405 s each on 60 vCPUs (AMD EPYC, Intel Xeon).", "r²SCAN+rVV10 single point of a slab in our DFT code, 4 runs (80 to 96 atoms): 98 to 184 s each on 16 vCPUs (AMD EPYC)."]}